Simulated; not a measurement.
{"series": "Responses to fields and strains: GaN with 6 X on cation sites and 2 cation vacancies, in a cell of 48 formula units, stress-free", "what_changes": "the element X", "about": "These values are gathered from the members' own records, and the series may have further members that aren't given here. A pair of members is compared in the methods that have both. The methods disagree on it if two put it in opposite orders, each by more than any stated margin, and it's otherwise too close to tell if one is within that margin. Signs are counted likewise. A percentage is null where the mean size is within the margin. Agreement between methods doesn't show that they're right.", "quantities": [{"quantity": "the wurtzite phase's static permittivity along c", "methods_and_checks": ["DFT, for one domain at 0 K, from structures that the learned potential PET-MAD proposed. Each functional has its own relaxations. Against measurements, the static permittivity of stress-free cells in r²SCAN+rVV10 had errors of +0 to +1% (2 values) in GaN."], "members": [{"member": "Hf", "r²SCAN+rVV10": 14.98, "r²SCAN": 16.0, "PBEsol": 16.29, "LDA": 15.06, "HSE06": 15.38}, {"member": "Zr", "r²SCAN+rVV10": 14.72, "r²SCAN": 14.93, "PBEsol": 15.73, "LDA": 15.18, "HSE06": 14.62}, {"member": "Ti", "r²SCAN+rVV10": 11.49, "r²SCAN": 11.54, "PBEsol": 12.18, "LDA": 11.77, "HSE06": 11.15}, {"member": "Si", "r²SCAN+rVV10": 10.53, "r²SCAN": 10.61, "PBEsol": 11.18, "LDA": 10.74, "HSE06": 10.29}, {"member": "Ge", "r²SCAN+rVV10": 10.78, "r²SCAN": 10.85, "PBEsol": 11.49, "LDA": 11.02, "HSE06": 10.49}], "agreement": {"margin": 0.05, "all methods": {"on_each_member's_sign": {"agree": 5, "disagree": 0}, "on_each_pair's_order": {"agree": 9, "disagree": 1}}, "r²SCAN against r²SCAN+rVV10": {"on_each_member's_sign": {"agree": 5, "disagree": 0}, "on_each_pair's_order": {"agree": 10, "disagree": 0}, "mean_difference": 0.286, "mean_absolute_difference_as_percent_of_the_mean_size": 2.3, "mean_absolute_difference_in_changes_between_members_as_percent_of_their_mean_size": 16.2}, "PBEsol against r²SCAN+rVV10": {"on_each_member's_sign": {"agree": 5, "disagree": 0}, "on_each_pair's_order": {"agree": 10, "disagree": 0}, "mean_difference": 0.874, "mean_absolute_difference_as_percent_of_the_mean_size": 7.0, "mean_absolute_difference_in_changes_between_members_as_percent_of_their_mean_size": 12.8}, "LDA against r²SCAN+rVV10": {"on_each_member's_sign": {"agree": 5, "disagree": 0}, "on_each_pair's_order": {"agree": 9, "disagree": 1}, "mean_difference": 0.254, "mean_absolute_difference_as_percent_of_the_mean_size": 2.0, "mean_absolute_difference_in_changes_between_members_as_percent_of_their_mean_size": 6.5}, "HSE06 against r²SCAN+rVV10": {"on_each_member's_sign": {"agree": 5, "disagree": 0}, "on_each_pair's_order": {"agree": 10, "disagree": 0}, "mean_difference": -0.114, "mean_absolute_difference_as_percent_of_the_mean_size": 2.2, "mean_absolute_difference_in_changes_between_members_as_percent_of_their_mean_size": 13.0}}}, {"quantity": "the wurtzite phase's e33, in C/m²", "methods_and_checks": ["DFT, for one domain at 0 K, from structures that the learned potential PET-MAD proposed. Each functional has its own relaxations. This quantity wasn't checked against measurements in GaN."], "members": [{"member": "Hf", "r²SCAN+rVV10": 1.44, "r²SCAN": 1.37, "PBEsol": 1.3, "LDA": 1.39, "HSE06": 1.39}, {"member": "Zr", "r²SCAN+rVV10": 1.56, "r²SCAN": 1.42, "PBEsol": 1.52, "LDA": 1.73, "HSE06": 1.43}, {"member": "Ti", "r²SCAN+rVV10": 0.98, "r²SCAN": 0.9, "PBEsol": 0.94, "LDA": 1.02, "HSE06": 0.93}, {"member": "Si", "r²SCAN+rVV10": 0.82, "r²SCAN": 0.75, "PBEsol": 0.8, "LDA": 0.87, "HSE06": 0.79}, {"member": "Ge", "r²SCAN+rVV10": 0.81, "r²SCAN": 0.74, "PBEsol": 0.78, "LDA": 0.85, "HSE06": 0.79}], "agreement": {"margin": 0.015, "all methods": {"on_each_member's_sign": {"agree": 5, "disagree": 0}, "on_each_pair's_order": {"agree": 9, "disagree": 0, "too_close_to_tell": 1}}, "r²SCAN against r²SCAN+rVV10": {"on_each_member's_sign": {"agree": 5, "disagree": 0}, "on_each_pair's_order": {"agree": 9, "disagree": 0, "too_close_to_tell": 1}, "mean_difference": -0.086, "mean_absolute_difference_as_percent_of_the_mean_size": 7.7, "mean_absolute_difference_in_changes_between_members_as_percent_of_their_mean_size": 7.1}, "PBEsol against r²SCAN+rVV10": {"on_each_member's_sign": {"agree": 5, "disagree": 0}, "on_each_pair's_order": {"agree": 9, "disagree": 0, "too_close_to_tell": 1}, "mean_difference": -0.054, "mean_absolute_difference_as_percent_of_the_mean_size": 4.8, "mean_absolute_difference_in_changes_between_members_as_percent_of_their_mean_size": 11.8}, "LDA against r²SCAN+rVV10": {"on_each_member's_sign": {"agree": 5, "disagree": 0}, "on_each_pair's_order": {"agree": 9, "disagree": 0, "too_close_to_tell": 1}, "mean_difference": 0.05, "mean_absolute_difference_as_percent_of_the_mean_size": 6.2, "mean_absolute_difference_in_changes_between_members_as_percent_of_their_mean_size": 21.2}, "HSE06 against r²SCAN+rVV10": {"on_each_member's_sign": {"agree": 5, "disagree": 0}, "on_each_pair's_order": {"agree": 9, "disagree": 0, "too_close_to_tell": 1}, "mean_difference": -0.056, "mean_absolute_difference_as_percent_of_the_mean_size": 5.0, "mean_absolute_difference_in_changes_between_members_as_percent_of_their_mean_size": 11.3}}}, {"quantity": "the wurtzite phase's d33 with its plane clamped, in pm/V", "methods_and_checks": ["DFT, for one domain at 0 K, from structures that the learned potential PET-MAD proposed. Each functional has its own relaxations. This quantity wasn't checked against measurements in GaN."], "members": [{"member": "Hf", "r²SCAN+rVV10": 4.93, "r²SCAN": 4.69, "PBEsol": 4.74, "LDA": 4.81, "HSE06": 4.79}, {"member": "Zr", "r²SCAN+rVV10": 5.54, "r²SCAN": 5.0, "PBEsol": 5.75, "LDA": 6.31, "HSE06": 5.05}, {"member": "Ti", "r²SCAN+rVV10": 3.07, "r²SCAN": 2.83, "PBEsol": 3.14, "LDA": 3.18, "HSE06": 2.88}, {"member": "Si", "r²SCAN+rVV10": 2.14, "r²SCAN": 1.99, "PBEsol": 2.22, "LDA": 2.25, "HSE06": 2.09}, {"member": "Ge", "r²SCAN+rVV10": 2.18, "r²SCAN": 2.03, "PBEsol": 2.23, "LDA": 2.27, "HSE06": 2.13}], "agreement": {"margin": 0.05, "all methods": {"on_each_member's_sign": {"agree": 5, "disagree": 0}, "on_each_pair's_order": {"agree": 9, "disagree": 0, "too_close_to_tell": 1}}, "r²SCAN against r²SCAN+rVV10": {"on_each_member's_sign": {"agree": 5, "disagree": 0}, "on_each_pair's_order": {"agree": 9, "disagree": 0, "too_close_to_tell": 1}, "mean_difference": -0.264, "mean_absolute_difference_as_percent_of_the_mean_size": 7.4, "mean_absolute_difference_in_changes_between_members_as_percent_of_their_mean_size": 9.1}, "PBEsol against r²SCAN+rVV10": {"on_each_member's_sign": {"agree": 5, "disagree": 0}, "on_each_pair's_order": {"agree": 9, "disagree": 0, "too_close_to_tell": 1}, "mean_difference": 0.044, "mean_absolute_difference_as_percent_of_the_mean_size": 3.4, "mean_absolute_difference_in_changes_between_members_as_percent_of_their_mean_size": 8.7}, "LDA against r²SCAN+rVV10": {"on_each_member's_sign": {"agree": 5, "disagree": 0}, "on_each_pair's_order": {"agree": 9, "disagree": 0, "too_close_to_tell": 1}, "mean_difference": 0.192, "mean_absolute_difference_as_percent_of_the_mean_size": 6.7, "mean_absolute_difference_in_changes_between_members_as_percent_of_their_mean_size": 18.8}, "HSE06 against r²SCAN+rVV10": {"on_each_member's_sign": {"agree": 5, "disagree": 0}, "on_each_pair's_order": {"agree": 9, "disagree": 0, "too_close_to_tell": 1}, "mean_difference": -0.184, "mean_absolute_difference_as_percent_of_the_mean_size": 5.2, "mean_absolute_difference_in_changes_between_members_as_percent_of_their_mean_size": 10.7}}}, {"quantity": "the wurtzite phase's thickness coupling kt², in %", "methods_and_checks": ["DFT, for one domain at 0 K, from structures that the learned potential PET-MAD proposed. Each functional has its own relaxations. This quantity wasn't checked against measurements in GaN."], "members": [{"member": "Hf", "r²SCAN+rVV10": 5.1, "r²SCAN": 4.3, "PBEsol": 4.1, "LDA": 4.8, "HSE06": 4.7}, {"member": "Zr", "r²SCAN+rVV10": 6.2, "r²SCAN": 5.1, "PBEsol": 5.9, "LDA": 7.5, "HSE06": 5.3}, {"member": "Ti", "r²SCAN+rVV10": 2.9, "r²SCAN": 2.4, "PBEsol": 2.7, "LDA": 3.0, "HSE06": 2.6}, {"member": "Si", "r²SCAN+rVV10": 1.8, "r²SCAN": 1.6, "PBEsol": 1.8, "LDA": 2.0, "HSE06": 1.8}, {"member": "Ge", "r²SCAN+rVV10": 1.8, "r²SCAN": 1.5, "PBEsol": 1.7, "LDA": 1.9, "HSE06": 1.8}], "agreement": {"margin": 0.15, "all methods": {"on_each_member's_sign": {"agree": 5, "disagree": 0}, "on_each_pair's_order": {"agree": 9, "disagree": 0, "too_close_to_tell": 1}}, "r²SCAN against r²SCAN+rVV10": {"on_each_member's_sign": {"agree": 5, "disagree": 0}, "on_each_pair's_order": {"agree": 9, "disagree": 0, "too_close_to_tell": 1}, "mean_difference": -0.58, "mean_absolute_difference_as_percent_of_the_mean_size": 16.3, "mean_absolute_difference_in_changes_between_members_as_percent_of_their_mean_size": 19.0}, "PBEsol against r²SCAN+rVV10": {"on_each_member's_sign": {"agree": 5, "disagree": 0}, "on_each_pair's_order": {"agree": 9, "disagree": 0, "too_close_to_tell": 1}, "mean_difference": -0.32, "mean_absolute_difference_as_percent_of_the_mean_size": 9.0, "mean_absolute_difference_in_changes_between_members_as_percent_of_their_mean_size": 18.2}, "LDA against r²SCAN+rVV10": {"on_each_member's_sign": {"agree": 5, "disagree": 0}, "on_each_pair's_order": {"agree": 9, "disagree": 0, "too_close_to_tell": 1}, "mean_difference": 0.28, "mean_absolute_difference_as_percent_of_the_mean_size": 11.2, "mean_absolute_difference_in_changes_between_members_as_percent_of_their_mean_size": 27.3}, "HSE06 against r²SCAN+rVV10": {"on_each_member's_sign": {"agree": 5, "disagree": 0}, "on_each_pair's_order": {"agree": 9, "disagree": 0, "too_close_to_tell": 1}, "mean_difference": -0.32, "mean_absolute_difference_as_percent_of_the_mean_size": 9.0, "mean_absolute_difference_in_changes_between_members_as_percent_of_their_mean_size": 18.2}}}, {"quantity": "the wurtzite phase's C33, in GPa", "methods_and_checks": ["DFT, for one domain at 0 K, from structures that the learned potential PET-MAD proposed. Each functional has its own relaxations. Against measurements, the stiffness of stress-free cells in r²SCAN+rVV10 had errors of −2 to +5% (5 values) in GaN."], "members": [{"member": "Hf", "r²SCAN+rVV10": 291.0, "r²SCAN": 292.0, "PBEsol": 275.0, "LDA": 290.0, "HSE06": 291.0}, {"member": "Zr", "r²SCAN+rVV10": 282.0, "r²SCAN": 283.0, "PBEsol": 264.0, "LDA": 275.0, "HSE06": 284.0}, {"member": "Ti", "r²SCAN+rVV10": 320.0, "r²SCAN": 318.0, "PBEsol": 301.0, "LDA": 319.0, "HSE06": 322.0}, {"member": "Si", "r²SCAN+rVV10": 384.0, "r²SCAN": 379.0, "PBEsol": 361.0, "LDA": 385.0, "HSE06": 381.0}, {"member": "Ge", "r²SCAN+rVV10": 371.0, "r²SCAN": 367.0, "PBEsol": 349.0, "LDA": 373.0, "HSE06": 369.0}], "agreement": {"margin": 1.5, "all methods": {"on_each_member's_sign": {"agree": 5, "disagree": 0}, "on_each_pair's_order": {"agree": 10, "disagree": 0}}, "r²SCAN against r²SCAN+rVV10": {"on_each_member's_sign": {"agree": 5, "disagree": 0}, "on_each_pair's_order": {"agree": 10, "disagree": 0}, "mean_difference": -1.8, "mean_absolute_difference_as_percent_of_the_mean_size": 0.8, "mean_absolute_difference_in_changes_between_members_as_percent_of_their_mean_size": 6.0}, "PBEsol against r²SCAN+rVV10": {"on_each_member's_sign": {"agree": 5, "disagree": 0}, "on_each_pair's_order": {"agree": 10, "disagree": 0}, "mean_difference": -19.6, "mean_absolute_difference_as_percent_of_the_mean_size": 5.9, "mean_absolute_difference_in_changes_between_members_as_percent_of_their_mean_size": 6.3}, "LDA against r²SCAN+rVV10": {"on_each_member's_sign": {"agree": 5, "disagree": 0}, "on_each_pair's_order": {"agree": 10, "disagree": 0}, "mean_difference": -1.2, "mean_absolute_difference_as_percent_of_the_mean_size": 0.7, "mean_absolute_difference_in_changes_between_members_as_percent_of_their_mean_size": 7.0}, "HSE06 against r²SCAN+rVV10": {"on_each_member's_sign": {"agree": 5, "disagree": 0}, "on_each_pair's_order": {"agree": 10, "disagree": 0}, "mean_difference": -0.2, "mean_absolute_difference_as_percent_of_the_mean_size": 0.5, "mean_absolute_difference_in_changes_between_members_as_percent_of_their_mean_size": 4.9}}}]}